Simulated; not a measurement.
{"formula": "C26H32N2O2", "space_group": "P1", "property": "spin–orbit splittings at the band edges", "method": {"name": "r²SCAN with spin–orbit coupling", "program": "dft", "known_error": "In our tests on 11 semiconductors with no atom heavier than tellurium, r²SCAN's split-off energies were typically 5% under the measured ones (in Carrier and Wei, arXiv:cond-mat/0403409), while its gaps are usually too narrow, and its spin splittings have had only one test against measurement (Sakano et al., arXiv:1205.3005)."}, "notes": ["The bands, and so the gap, were made self-consistent with spin–orbit coupling, with no atom moved.", "Coordinates of k are in the reciprocal axes of the conventional cell.", "The remaining notes are on the crystal's structure and ground state.", "In a crystal of molecules, the gap in r²SCAN+rVV10 was typically 35 to 45% narrower than by G₀W₀ in our tests."], "caution": "The crystal's structure or ground state is in some doubt; see the notes after the results.", "values": {"r²SCAN_gap_without_the_coupling_eV": 2.51, "r²SCAN_gap_with_the_coupling_eV": 2.51, "valence_top_at": "near k = (0.46, 0.54, 0.42)", "conduction_bottom_at": "zone-boundary point k = (0, 0.5, 0)", "valence_spin_splitting_meV": 0, "valence_spin_splitting_coefficient_α_eV_Å": "under 0.05", "conduction_spin_splitting_meV": 0, "conduction_spin_splitting_coefficient_α_eV_Å": "under 0.05"}, "structure": {"cell": {"a": 6.195, "b": 9.461, "c": 10.017, "alpha": 67.52, "beta": 86.14, "gamma": 83.86}, "sites": [["C", "1a", 0, 0, 0], ["C", "1a", -0.0468, 0.9475, 0.5575], ["C", "1a", 0.0287, 0.6672, 0.4465], ["C", "1a", 0.173, 0.6838, 0.9741], ["C", "1a", 0.1333, 0.8185, 0.3934], ["C", "1a", 0.2201, 0.5691, 0.9194], ["C", "1a", 0.1632, 0.872, 0.5165], ["C", "1a", 0.2852, 0.1541, 0.8764], ["C", "1a", 0.3443, 0.8004, 0.3137], ["C", "1a", 0.4113, 0.1317, 0.642], ["C", "1a", 0.3708, 0.372, 0.2705], ["C", "1a", 0.4787, 0.1525, 0.7763], ["C", "1a", 0.4273, 0.2509, 0.2257], ["C", "1a", 0.5875, 0.301, 0.7404], ["C", "1a", 0.6176, 0.9607, 0.1733], ["C", "1a", 0.645, 0.2192, 0.1899], ["C", "1a", 0.7027, 0.8497, 0.1199], ["C", "1a", 0.7223, 0.0963, 0.1375], ["C", "1a", 0.7184, 0.4325, 0.2505], ["C", "1a", 0.8012, 0.3045, 0.6553], ["C", "1a", 0.8071, 0.6985, 0.9074], ["C", "1a", 0.792, 0.3146, 0.2049], ["C", "1a", 0.8716, 0.5853, 0.8534], ["C", "1a", 0.8911, 0.867, 0.0326], ["C", "1a", 0.9118, 0.1125, 0.0502], ["C", "1a", 0.9599, 0.7503, 0.9707], ["H", "1a", -0.0126, 0.219, 0.017], ["H", "1a", -0.0282, 0.9741, 0.6527], ["H", "1a", 0.0028, 0.6325, 0.3569], ["H", "1a", 0.0275, 0.9068, 0.3142], ["H", "1a", 0.1322, 0.5759, 0.5242], ["H", "1a", 0.1691, 0.2526, 0.8233], ["H", "1a", 0.2992, 0.7182, 0.0219], ["H", "1a", 0.2021, 0.3967, 0.2984], ["H", "1a", 0.2255, 0.7735, 0.6104], ["H", "1a", 0.3375, 0.0239, 0.6716], ["H", "1a", 0.2922, 0.2253, 0.5826], ["H", "1a", 0.2866, 0.9542, 0.4837], ["H", "1a", 0.312, 0.7663, 0.2247], ["H", "1a", 0.3364, 0.1637, 0.9751], ["H", "1a", 0.3842, 0.5135, 0.925], ["H", "1a", 0.3036, 0.1821, 0.2186], ["H", "1a", 0.4611, 0.712, 0.3837], ["H", "1a", 0.4744, 0.3993, 0.6806], ["H", "1a", 0.5498, 0.1305, 0.5691], ["H", "1a", 0.5953, 0.0561, 0.835], ["H", "1a", 0.6171, 0.3127, 0.8423], ["H", "1a", 0.6227, 0.7454, 0.1477], ["H", "1a", 0.6404, 0.749, 0.8975], ["H", "1a", 0.7546, 0.5457, 0.8023], ["H", "1a", 0.7755, 0.3166, 0.5446], ["H", "1a", 0.8906, 0.3997, 0.6503], ["H", "1a", 0.9045, 0.1983, 0.7061], ["H", "1a", 0.833, 0.5065, 0.2615], ["H", "1a", 0.8196, 0.874, 0.5813], ["H", "1a", 0.8712, 0.6761, 0.4999], ["H", "1a", 0.9038, 0.055, 0.4687], ["H", "1a", 0.9637, 0.2973, 0.1818], ["O", "1a", 0.1826, 0.0142, 0.915], ["O", "1a", 0.4359, 0.9452, 0.2585], ["N", "1a", 0.0741, 0.5189, 0.8595], ["N", "1a", 0.5108, 0.4637, 0.2831]], "relaxed_in": "r²SCAN+rVV10", "starting_structure": "a measured one from the Crystallography Open Database"}, "ground_state": {"method": "r²SCAN+rVV10", "program": "dft", "energy_above_hull_meV_per_atom": 152, "magnetic_order": "none"}, "notes_on_the_results": {"notes": ["Without the coupling, neither edge is a threefold level that lies clear of the other bands, so no split-off energy is given.", "Spins at the valence edge: the band's two branches lie within 1 meV of each other. Near the zone-boundary point k = (0.5, 0.5, 0.5) they have no splitting that is linear in k, or one with a coefficient under 0.05 eV Å.", "Spins at the conduction edge: the band's two branches lie within 1 meV of each other. Near the zone-boundary point k = (0, 0.5, 0) they have no splitting that is linear in k, or one with a coefficient under 0.05 eV Å.", "The remaining notes are on the crystal's structure and ground state.", "The crystal's relaxation moved far from the starting structure.", "Its volume ends 7% smaller than in the measured structure from which it began. The calculation leaves out thermal and zero-point expansion."]}, "run_times": {"this_property": ["r²SCAN single point, 2 runs (62 atoms): 12 s (24 k-points) and 29 s (72 k-points) on 16 vCPUs.", "r²SCAN single point with band energies, 2 runs (62 atoms, 24 k-points): 24 s (bands at 54 k-points) and 26 s (bands at 37 k-points) on 16 vCPUs (AMD EPYC).", "r²SCAN+SOC single point with band energies (62 atoms, 24 k-points, with a search for the band edges over many further k-points): 1.7 min on 16 vCPUs (AMD EPYC).", "Together these used 52 vCPU-minutes."]}}